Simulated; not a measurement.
{"formula": "MgScInI6", "space_group": "P312", "property": "Bader charges", "method": {"name": "r²SCAN+rVV10, with Bader's analysis of the density", "program": "our DFT code", "known_error": "In our tests on over 100 crystals, our DFT code's and VASP's mean charges of an element differed by 0.01 e in the median, and by about 0.3 e at most, in perchlorates, where our DFT code's match a calculation with all the electrons."}, "notes": ["A Bader charge is not an oxidation state: in a salt it's usually smaller, and in an alloy it also counts how the atoms share the space.", "Our own script averages the atoms' charges, and gives any maximum of the density on a bond between two like atoms of a non-metal or metalloid to those atoms.", "The values leave out spin–orbit coupling.", "The remaining notes are on the crystal's structure and ground state.", "The gap of a halide in r²SCAN+rVV10 is typically 25 to 35% too narrow, by our tests."], "values": {"mean_charges_e": {"Mg": 1.68, "Sc": 1.81, "In": 0.68, "I": -0.69}, "mean_basin_volumes_Å3": {"Mg": 6.5, "Sc": 11.5, "In": 31.2, "I": 49.9}}, "structure": {"cell": {"a": 7.458, "c": 7.325}, "sites": [["Mg", "1a", 0, 0, 0], ["Sc", "1c", "1/3", "2/3", 0], ["In", "1f", "2/3", "1/3", 0.5], ["I", "6l", 0.035, 0.3358, 0.2288]], "relaxed_in": "r²SCAN+rVV10", "starting_structure": "a calculated one from the Alexandria database"}, "ground_state": {"method": "r²SCAN+rVV10", "program": "our DFT code", "energy_above_hull_meV_per_atom": 47, "magnetic_order": "none"}, "run_times": {"this_property": ["Our DFT code, r²SCAN+rVV10 single point with Bader charges (9 atoms, 5×5×5 k-mesh): 74 s on 4 vCPUs (Intel Xeon)."]}}